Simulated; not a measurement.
{"formula": "LaSe2", "space_group": "P2_1/c", "property": "point defect", "of": {"defect": "La vacancy"}, "method": {"name": "r²SCAN+rVV10 supercell at one k-point, searched from several starting structures in PBEsol, corrected for its size, and set against HSE06's band edges", "program": "VASP 6.6.1, with our DFT code for the band edges and the permittivity, and pydefect 0.10.1 for the correction", "known_error": "This sort of defect wasn't checked systematically, but donors' levels deeper than 0.1 eV were 0.4 eV from measured ones on average, and anion vacancies' 0.6 eV; formation energies were 0.5 eV off for Schottky and Frenkel pairs, nearly all in halides, and a like calculation of neutral oxygen vacancies was 0.8 eV off."}, "notes": ["Charges from +3 to −3 were calculated, in a supercell of 48 atoms whose images lie 12.0 Å apart. There, at one mean-value k-point, away from Γ, VASP relaxed ten defect structures with PBEsol, and then, with r²SCAN+rVV10, the best at each charge that the defect held. A relaxation stops, often at its first step in the second functional, once it is predicted to gain under 4 meV more in the first or 8 meV in the second, and that gain is counted. One that runs out of steps may have up to 50 meV left. The size correction (after Kumagai and Oba) uses a static permittivity of 17 to 41 by axis.", "Two or more of the vacancy's holes can bond the anions around it in many ways, and the search began from few of those. In our tests on cations' vacancies a wider one lowered some states by over 1 eV, and changed the stable charges of 25 of 38, mostly by adding a positive one low in the gap. So at the charges that hold that many holes the energy may be too high, and a stable charge or a level may be missing or wrong."], "caution": "Some of these results are doubtful; see the notes after them.", "values": {"host_band_gap_eV": 0.68, "stable_charges": [0, -1, -2, -3], "further_charges_may_be_stable": true, "transition_levels": [{"charges": "0/-1", "above_valence_band_eV": 0.01, "below_conduction_band_eV": 0.67, "kind": "shallow acceptor"}, {"charges": "-1/-2", "above_valence_band_eV": 0.03, "below_conduction_band_eV": 0.65, "kind": "shallow acceptor"}, {"charges": "-2/-3", "above_valence_band_eV": 0.06, "below_conduction_band_eV": 0.62, "kind": "shallow acceptor"}], "formation_energy_with_fermi_level_at_valence_band_top_eV": {"0": 1.87, "-1": 1.88, "-2": 1.9, "-3": 1.96}, "formation_energy_with_fermi_level_in_mid_gap_eV": 0.95, "growth_for_these_energies": {"favours_the_defect": "most", "chemical_potentials_from_elements_at_0_K_eV": {"La": -6.13}, "in_equilibrium_with": ["elemental Se"]}, "opposite_growth": {"chemical_potentials_from_elements_at_0_K_eV": {"La": -5.49}, "in_equilibrium_with": ["solid La₁₀Se₁₉ from the Materials Project"], "adds_to_formation_energy_eV": 0.64}}, "structure": {"cell": {"a": 8.585, "b": 4.262, "c": 8.516, "beta": 90.16}, "sites": [["La", "4e", 0.2236, 0.2211, 0.3727], ["Se", "4e", 0.1344, 0.7418, 0.1253], ["Se", "4e", 0.4978, 0.6762, 0.384]], "relaxed_in": "r²SCAN+rVV10", "starting_structure": "a calculated one from the Materials Project"}, "ground_state": {"method": "r²SCAN+rVV10", "program": "our DFT code", "energy_above_hull_meV_per_atom": 0, "magnetic_order": "none"}, "notes_on_the_results": {"notes": ["Aligned by the mean electrostatic potential, HSE06's valence-band top lies 0.18 eV below r²SCAN+rVV10's, and its conduction-band bottom 0.05 eV above r²SCAN+rVV10's, whose gap is 0.44 eV with the supercell's settings. Unless it is said below, a deep level stays put while those edges move, so its depth changes by that edge's shift.", "The level (0/−1) is shallow: no deeper state of its hole was found by a search that began in PBEsol, and a hydrogen-like model with a calculated band mass of 0.32 free-electron masses binds it by under 0.01 eV. The level (−1/−2) is shallow: no deeper state of its hole was found by a search that began in PBEsol, and a hydrogen-like model with a calculated band mass of 0.32 free-electron masses binds it by roughly 0.026 eV. The level (−2/−3) is shallow: no deeper state of its hole was found by a search that began in PBEsol, and a hydrogen-like model with a calculated band mass of 0.32 free-electron masses binds it by roughly 0.058 eV.", "At a charge of −3, its 9 nearest Se (at first 3.02 to 3.31 Å away) move by up to 0.2 Å outwards and 0.1 Å inwards.", "Much of the conduction-band bottom lies on La, whose 4f levels r²SCAN+rVV10 misplaces, so the defect's levels are less sure than usual.", "With the Fermi level less than 0.02 eV below the conduction-band bottom its energy is below zero, so it would form until it had pushed the Fermi level back.", "The size correction reaches 1.7 eV, so the energy at a charge of −3 is less sure.", "The remaining notes are on the crystal's structure and ground state.", "In r²SCAN+rVV10, a gap as narrow as this crystal's is often half the real one, or less."]}, "run_times": {"this_property": ["Our DFT code, r²SCAN single point, 2 runs (12 atoms): 10 s (36 k-points) and 18 s (108 k-points) on 4 vCPUs (AMD EPYC).", "Our DFT code, r²SCAN single point with band energies (12 atoms, 72 k-points, bands at 147 k-points): 20 s on 16 vCPUs (AMD EPYC).", "Our DFT code, r²SCAN single point with band energies, 3 runs (12 atoms, 72 k-points): from 13 s (bands at 4 k-points) to 19 s (bands at 31 k-points) on 4 vCPUs (AMD EPYC), summing to 49 s.", "Our DFT code, HSE06 single point with band energies (12 atoms, 72 k-points, bands at 2 k-points): 6.6 min on 16 vCPUs (AMD EPYC).", "Our DFT code, r²SCAN DFPT Γ-point phonons, permittivity and Born charges with their ground state (12 atoms, 72 k-points, 270-point k-mesh for the density and further k-points of its own for the field's response): 4.4 min on 16 vCPUs (AMD EPYC).", "pydefect, finite-size charge corrections, 13 runs: 2 to 3 s each on 4 vCPUs, summing to 30 s.", "Its runs, timed or not, include those on the perfect crystal, and any on an element, but not those behind its hull of competing phases."]}}